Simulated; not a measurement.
{"formula": "Ti5In4Al", "space_group": "P4/mmm", "property": "Bader charges", "method": {"name": "r²SCAN, with Bader's analysis of the density", "program": "our DFT code", "known_error": "In our tests on over 100 crystals, our DFT code's and VASP's mean charges of an element differed by 0.01 e in the median, and by about 0.3 e at most, in perchlorates, where our DFT code's match a calculation with all the electrons."}, "notes": ["Sites are numbered by element in the order of the structure's list, and are given only where an element's atoms differ by 0.05 e or more.", "A Bader charge is not an oxidation state: in a salt it's usually smaller, and in an alloy it also counts how the atoms share the space.", "Our own script averages the atoms' charges, and gives any maximum of the density on a bond between two like atoms of a non-metal or metalloid to those atoms.", "Electrons between the atoms, as in an electride, count as an atom's unless the density has a maximum there.", "The remaining notes are on the crystal's structure and ground state.", "r²SCAN can give a metal moments that are too large, or that the real one lacks, and can choose the wrong order."], "caution": "The crystal's structure or ground state is in some doubt; see the notes after the results.", "values": {"mean_charges_e": {"Ti": 0.83, "In": -0.84, "Al": -0.8}, "charges_of_unlike_sites_e": {"Ti1": 0.86, "Ti2": 0.86, "Ti3": 0.79}, "mean_basin_volumes_Å3": {"Ti": 13.8, "In": 24.1, "Al": 19.8}}, "structure": {"cell": {"a": 2.943, "c": 21.397}, "sites": [["Ti", "1a", 0, 0, 0], ["Ti", "2g", 0, 0, 0.2051], ["Ti", "2g", 0, 0, 0.4116], ["In", "2h", 0.5, 0.5, 0.1024], ["In", "2h", 0.5, 0.5, 0.3081], ["Al", "1d", 0.5, 0.5, 0.5]], "relaxed_in": "r²SCAN", "starting_structure": "a calculated one from the Alexandria database"}, "ground_state": {"method": "r²SCAN", "program": "our DFT code", "energy_above_hull_meV_per_atom": 5, "magnetic_order": "antiferromagnetic", "kind_of_order_is_decided_in_this_method": false}, "notes_on_the_results": {"notes": ["The remaining notes are on the crystal's structure and ground state.", "The magnetic order is undecided, since the lowest states are too close to rank with confidence.", "In its magnetic order, a distortion strains the crystal by up to 0.5%, which is averaged out in the structure that is given."]}, "run_times": {"this_property": ["Our DFT code, r²SCAN single point with Bader charges (20 atoms, 288 k-points, spin-polarised): 2.9 min on 16 vCPUs (AMD EPYC)."]}}